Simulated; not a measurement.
{"formula": "Ti3NbPt12", "space_group": "P4/mmm", "property": "optical response and colour of a metal", "method": {"name": "r²SCAN", "program": "dft", "known_error": "In our tests on 21 metals, its reflectance near 633 nm missed the measured one by 4 percentage points in the median, but by 19 to 28 in copper, TiN and AuAl₂, and in an earlier test by 38 in VN."}, "notes": ["The spectrum is that of independent particles, without local fields or spin–orbit coupling. The free electrons' damping isn't calculated, but taken as 0.1 eV. The transitions between bands are smeared by 0.1 eV, and their lifetimes, which would smooth peaks and dips, are left out.", "A reflectance is a flat surface's at normal incidence, and the colour is that of its mirror reflection in daylight. They and ε are means over polarisations. The film is free-standing and has that mean ε, and the sunlight is AM1.5G. The sphere is far smaller than the wavelength, and a value for a range is a mean over photon energy.", "The lowest plasmon is taken as the first energy at which ε₁ rises through zero with an ε₂ under 2, or under 5 if that zero is sharp."], "values": {"unscreened_plasma_energy_of_free_electrons_eV": 2.67, "least_unscreened_plasma_energy_over_polarisations_eV": 2.2, "polarisation_of_plasmon_and_onset": "across c", "lowest_plasmon_eV": null, "interband_onset_eV": null, "reflectance_percent": {"450 nm": 65, "550 nm": 59, "633 nm": 61, "650 nm": 60}, "permittivity_at_633_nm": {"ε1": 24, "ε2": 42}, "interband_ε2": {"0.5 eV": 14, "0.75 eV": 29, "1 eV": 39, "1.25 eV": 33, "1.5 eV": 29, "2 eV": 44, "3 eV": 35, "5 eV": 7.8}, "colour_CIELAB": {"L*": 82, "a*": 4, "b*": -4, "C*": 6}, "sunlight_absorbed_by_an_opaque_piece_percent": 41, "daylight_through_a_10_nm_film_percent": 10, "width_of_hyperbolic_range_eV": 0.0, "absorption_of_a_small_sphere_in_water_um2_per_um3": {"400 to 700 nm": 5.8, "700 to 1350 nm": 2.6}, "mean_interband_ε2_from_800_to_2500_nm": 30}, "structure": {"cell": {"a": 3.933, "c": 15.754}, "sites": [["Ti", "1a", 0, 0, 0], ["Ti", "2g", 0, 0, 0.2462], ["Nb", "1b", 0, 0, 0.5], ["Pt", "1c", 0.5, 0.5, 0], ["Pt", "1d", 0.5, 0.5, 0.5], ["Pt", "2h", 0.5, 0.5, 0.2491], ["Pt", "4i", 0, 0.5, 0.1244], ["Pt", "4i", 0, 0.5, 0.3736]], "relaxed_in": "r²SCAN", "starting_structure": "a calculated one from the Alexandria database"}, "ground_state": {"method": "r²SCAN", "program": "dft", "energy_above_hull_meV_per_atom": 41, "magnetic_order": "none"}, "notes_on_the_results": {"notes": ["The free electrons' plasma energy is 2.67 eV (2.9 across c and 2.2 along c). The plasmon is given for light polarised across c, where the crystal conducts best. That polarisation's ε₁ first rises through zero at 0.47 eV, but with an ε₂ of 22 that is too damped to count as a plasmon. That polarisation has no plasmon up to 24 eV.", "Up to 8 eV, the mean ε₂ of the transitions between bands has local peaks of 39 at 1.0 eV, 44 at 2.0 eV and 47 at 2.8 eV. For light polarised across c, the ε₂ of the transitions between bands is already over 1 at 0.3 eV, the lowest energy that is looked at, so no onset is given.", "The absorption of a small sphere of it in water has no strong, clear peak between 0.5 and 5 eV, but rises to 66 μm² per μm³ by 5 eV. The sphere's plasmon needs ε₁ near −3.5 and a small ε₂."]}, "run_times": {"this_property": ["r²SCAN single point with independent-particle optics (16 atoms, 256 k-points, 128-point k-mesh for the optics, 289 bands, k·p interpolation between the k-points): 6.9 min on 4 vCPUs (Intel Xeon)."]}}